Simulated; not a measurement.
{"formula": "Hf2FeCoIr2Al2", "space_group": "P-4m2", "property": "Mössbauer parameters", "of": {"nucleus": "193Ir"}, "method": {"name": "r²SCAN", "program": "dft", "known_error": "These runs use the DFT code's usual PAW data, as the ground state did."}, "notes": ["The hyperfine field rests on the calculated magnetic order, leaves out its orbital and dipolar parts, which can be as large, and isn't given as a value. It has hardly been tested at this nucleus, and may be several times off.", "Spin–orbit coupling is left out, which can move the gradients at and beside Hf and Ir. In our tests it moved some heavy elements' by next to nothing, and Bi's in Bi₂Se₃ by over half.", "The gradients are those of the magnetic state, whose order, uneven filling of the orbitals or slight distortion can give a site a gradient or an asymmetry that the structure's symmetry forbids.", "The remaining notes are on the crystal's structure and ground state.", "r²SCAN puts the magnetic metals Cr, Fe and Co too low in energy beside many of their compounds, so one that has been made can seem unstable, most of all where that element is among its competing phases.", "r²SCAN can give a metal moments that are too large, or that the real one lacks, and can choose the wrong order."], "caution": "Some of these results are doubtful; see the notes after them.", "values": {"sites": {"Ir1": {"isomer_shift_mm_per_s": 0.96, "quadrupole_splitting_mm_per_s": -0.28, "Vzz_1e21_V_per_m2": -1.81, "asymmetry": 0, "Vzz_axis": "along c", "contact_hyperfine_field_T": null}, "Ir2": {"isomer_shift_mm_per_s": 1.06, "quadrupole_splitting_mm_per_s": 0.29, "Vzz_1e21_V_per_m2": 1.91, "asymmetry": 0, "Vzz_axis": "along c", "contact_hyperfine_field_T": null}}, "mean_isomer_shift_mm_per_s": 1.01}, "structure": {"cell": {"a": 4.361, "c": 6.171}, "sites": [["Hf", "2g", 0, 0.5, 0.2498], ["Fe", "1a", 0, 0, 0], ["Co", "1c", 0.5, 0.5, 0.5], ["Ir", "1b", 0.5, 0.5, 0], ["Ir", "1d", 0, 0, 0.5], ["Al", "2g", 0, 0.5, 0.7498]], "relaxed_in": "r²SCAN", "starting_structure": "a calculated one from the Open Quantum Materials Database"}, "ground_state": {"method": "r²SCAN", "program": "dft", "energy_above_hull_meV_per_atom": 30, "magnetic_order": "antiferromagnetic"}, "notes_on_the_results": {"notes": ["The parameters are for atoms at rest. Velocities are for the γ ray of 73 keV. The splitting has the sign of eQVzz, for the ground level's tabulated quadrupole moment Q of +751 mb (Stone, IAEA, INDC(NDS)-0833, 2021). A site's number counts its element's sites in the structure's order.", "At Ir1, a coarser mesh of k-points changes the quadrupole splitting by 0.06 mm/s.", "At Ir1 the calculation gives a contact hyperfine field of size 23.4 T.", "At Ir2, a coarser mesh of k-points changes the quadrupole splitting by 0.02 mm/s.", "At Ir2 the calculation gives a contact hyperfine field of zero.", "By Löwdin's projections in the DFT code, Ir1's d orbitals hold 8.03 electrons, and dxy + dx²−y² − (dxz + dyz)/2 − dz² is −0.04, with z along the axis of Vzz; Ir2's d orbitals hold 8.04 electrons, and dxy + dx²−y² − (dxz + dyz)/2 − dz² is +0.04, with z along the axis of Vzz. These counts move charge from anions to cations, so they compare only between sites with like neighbours, and to about 0.03 electron. A positive imbalance makes Vzz more positive, but uneven p orbitals, which aren't counted, often outweigh it.", "The isomer shift is against Ir metal, from the density at the nucleus by a straight line that is fitted to the measured shifts of 7 sites. So few sites make the known error itself unsure, and five of them are complex ions, which we calculated in salts of our own choice."]}, "run_times": {"this_property": ["r²SCAN single point with electric field gradients (16 atoms, 864 k-points, spin-polarised): 3.8 min on 16 vCPUs (Intel Xeon).", "r²SCAN single point with electric field gradients on a coarser k-mesh as a check (16 atoms, 360 k-points, spin-polarised): 3.0 min on 4 vCPUs (Intel Xeon).", "r²SCAN single point (16 atoms, 360 k-points, spin-polarised): 72 s on 16 vCPUs (AMD EPYC).", "Together these used 91 vCPU-minutes."]}}